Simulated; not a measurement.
{"formula": "Ru(HF2)F3", "space_group": "C2/c", "property": "band gap", "method": {"name": "HSE06, without phonons or spin–orbit coupling", "program": "dft", "known_error": "In our one test on a magnet of a 4d or 5d metal HSE06's gap was about 2 eV wider than the measured one, and in 44 magnetic insulators of 3d metals it missed by 0.7 eV on average."}, "notes": ["Whether the gap is direct is judged in the zone of the magnetic cell, which is twice as large as the crystal's primitive cell and folds its bands.", "Excitations within a partly filled d shell can absorb light far below this gap.", "The remaining notes are on the crystal's structure and ground state.", "r²SCAN+rVV10 can choose the wrong magnetic order, or give one to a crystal that really has none."], "caution": "The crystal's structure or ground state is in some doubt; see the notes after the results.", "values": {"band_gap_eV": 3.32, "gap_type": "indirect, but nearly direct", "least_direct_gap_eV": 3.35}, "structure": {"cell": {"a": 9.107, "b": 5.659, "c": 7.218, "beta": 118.06}, "sites": [["Ru", "4a", 0, 0, 0], ["H", "4e", 0, 0.3307, 0.25], ["F", "4e", 0, 0.8533, 0.25], ["F", "8f", 0.0544, 0.3136, 0.4273], ["F", "8f", 0.2223, 0.0685, 0.1568]], "relaxed_in": "r²SCAN+rVV10", "starting_structure": "a calculated one from the Alexandria database"}, "ground_state": {"method": "r²SCAN+rVV10", "program": "dft", "energy_above_hull_meV_per_atom": 17, "band_gap_eV": 1.5, "magnetic_order": "antiferromagnetic"}, "notes_on_the_results": {"notes": ["The remaining notes are on the crystal's structure and ground state.", "The ground state leaves out spin–orbit coupling, which is strong on Ru, and can change or remove the moments, and with them the order and any gap."]}, "run_times": {"this_property": ["HSE06 single point with band energies (28 atoms, 24 k-points, bands at 6 k-points, spin-polarised): 36 s on 16 vCPUs (AMD EPYC)."]}}